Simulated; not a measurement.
{"formula": "ThS2", "space_group": "Pnma", "property": "relaxed structure and ground state", "method": {"name": "PBE", "program": "dft", "in_general": "The crystal is relaxed with density functional theory in a plane-wave PAW code, using PBE, a GGA functional, with spin. DFT starts from a learned potential's guess (PET-MAD or PET-OMat) where that lies near the starting structure, and from the starting structure too where the guess goes far. A few collinear magnetic orders are tried wherever a moment survives, and the relaxation keeps the starting symmetry unless such an order lowers it. All this is at 0 K, for perfectly ordered crystals, without zero-point energy, spin–orbit coupling, a Hubbard U or long-range dispersion forces."}, "notes": ["Thorium has no stable isotope, so this crystal is radioactive."], "structure": {"cell": {"a": 7.279, "b": 4.3, "c": 8.649}, "sites": [["Th", "4c", 0.2502, 0.25, 0.117], ["S", "4c", 0.3606, 0.25, 0.4291], ["S", "4c", 0.4726, 0.25, 0.8352]], "relaxed_in": "PBE", "starting_structure": "a measured one from the Crystallography Open Database", "before_relaxation": {"space_group": "Pnma", "cell": {"a": 7.267, "b": 4.273, "c": 8.615}, "sites": [["Th", "4c", 0.2474, 0.25, 0.1198], ["S", "4c", 0.3597, 0.25, 0.4302], ["S", "4c", 0.4703, 0.25, 0.8338]]}}, "values": {"volume_Å3_per_atom": 22.56, "density_g_per_cm3": 7.27, "formation_energy_eV_per_atom": -2.005, "band_gap_eV": 1.04, "least_direct_gap_eV": 1.04, "magnetic_order": "none"}, "measured": ["Measured at an unlisted temperature: a = 7.267 Å, b = 4.273 Å and c = 8.615 Å (Zeitschrift für Naturforschung A 39, 778, 1984; COD 7222862). The relaxed volume is 1.2% larger. In the measured cell, the relaxed fractional coordinates put every atom within 0.04 Å of its measured place."], "notes_on_the_results": {"notes": ["Relaxed ThS₂: space group Pnma, 12 atoms in the primitive cell, 22.56 Å³ per atom, 7.27 g/cm³", "Neighbours: Th has 9 S at 2.81 to 3.29 Å. S1 has 4 Th (2 at 2.81, 1 at 2.82 and 1 at 2.86 Å). S2 has 5 Th (1 at 2.93, 2 at 2.98 and 2 at 3.29 Å).", "Formation energy: −2.005 eV per atom, from fcc Th (space group Fm-3m) and orthorhombic S₈ (space group Fddd).", "Magnetism: no moments survive from a start with parallel spins.", "Band gap (PBE): 1.04 eV, direct, at Γ."]}, "run_times": {"this_calculation": ["PBE single point, 2 runs (12 atoms): 8 s (32 k-points, spin-polarised) and 9 s (144 k-points) on 4 vCPUs (AMD EPYC).", "PBE relaxation (12 atoms, 72 k-points, 5 steps): 11 s on 4 vCPUs (AMD EPYC).", "PBE single point with band energies, 2 runs (12 atoms, 32 k-points): 6 s (bands at 14 k-points) and 11 s (bands at 69 k-points) on 4 vCPUs (AMD EPYC).", "Together these used 3.0 vCPU-minutes."]}}